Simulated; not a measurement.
{"formula": "Ag5MgS4", "space_group": "Immm", "property": "electric field gradients and quadrupole couplings", "method": {"name": "r²SCAN", "program": "dft", "known_error": "In our tests on 74 crystals, 83 quadrupole couplings of various elements lay typically 10% from the measured ones, and within 25% four times in five, though small ones can be far off."}, "notes": ["The gradients are for atoms at rest. Vzz is the tensor's principal value of largest size. A coupling is the size of eQVzz/h, for the isotope's tabulated quadrupole moment Q (Stone, IAEA, INDC(NDS)-0833, 2021). A site's number counts its element's sites in the structure's order."], "caution": "Some of these results are doubtful; see the notes after them.", "values": {"sites": {"Ag1": {"Vzz_1e21_V_per_m2": 14.5, "asymmetry": 0.09}, "Ag2": {"Vzz_1e21_V_per_m2": -8.45, "asymmetry": 0.34}, "Mg": {"Vzz_1e21_V_per_m2": 0.79, "asymmetry": 0.8, "Vzz_axis": "along c (towards a neighbouring S)", "isotope": "25Mg", "quadrupole_coupling_size_MHz": 3.79, "highest_NQR_line_MHz": 1.04}, "S1": {"Vzz_1e21_V_per_m2": 6.18, "asymmetry": 0.09, "isotope": "33S", "quadrupole_coupling_size_MHz": 10.4, "highest_NQR_line_MHz": 5.19}, "S2": {"Vzz_1e21_V_per_m2": 6.5, "asymmetry": 0.97, "isotope": "33S", "quadrupole_coupling_size_MHz": 10.9, "highest_NQR_line_MHz": 6.25}}}, "structure": {"cell": {"a": 3.823, "b": 7.132, "c": 14.185}, "sites": [["Ag", "2a", 0, 0, 0], ["Ag", "8l", 0, 0.2938, 0.3266], ["Mg", "2d", 0.5, 0, 0.5], ["S", "4h", 0, 0.2431, 0.5], ["S", "4j", 0.5, 0, 0.3134]], "relaxed_in": "r²SCAN", "starting_structure": "a calculated one from the Alexandria database"}, "ground_state": {"method": "r²SCAN", "program": "dft", "energy_above_hull_meV_per_atom": 78, "magnetic_order": "none"}, "notes_on_the_results": {"notes": ["At Ag1, Ag2, S1 and S2, a coarser mesh of k-points may change the gradient by up to a quarter, or by 0.04 × 10²¹ V/m² where it is small.", "Where the asymmetry is near 1, Vzz's sign and axis say little."]}, "run_times": {"this_property": ["r²SCAN single point with electric field gradients, 2 runs (10 atoms): 13 s (1,080 k-points) and 20 s (2,160 k-points) on 16 vCPUs (AMD EPYC)."]}}